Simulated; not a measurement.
{"formula": "KAcPdO3", "space_group": "C2/m", "property": "band gap", "method": {"name": "HSE06, without phonons or spin–orbit coupling, but for the values that name the coupling", "program": "dft", "known_error": "We have no test on such crystals, and in our tests on nine compounds of Pd, Pt or Ir without moments, none an oxide, fluoride or chloride, HSE06 missed the measured gap by 0.3 eV on average, either way."}, "notes": ["HSE06's band edges were sought on its k-mesh, at points where the ground state's bands lie at or near their edges, and where its own levels pointed to a narrower gap. So a place that symmetry doesn't fix is usually taken from those bands, and is only rough.", "The change that spin–orbit coupling makes to the gap is from HSE06 made self-consistent with it.", "Coordinates of k are in the reciprocal axes of the conventional cell."], "structure": {"cell": {"a": 13.8, "b": 4.041, "c": 7.56, "beta": 106.54}, "sites": [["K", "4i", 0.1392, 0, 0.0664], ["Pd", "4i", 0.494, 0, 0.7332], ["Ac", "4i", 0.1507, 0, 0.5898], ["O", "4i", 0.0065, 0, 0.2976], ["O", "4i", 0.3375, 0, 0.6395], ["O", "4i", 0.3511, 0, 0.2023]], "relaxed_in": "r²SCAN", "starting_structure": "a calculated one from the Alexandria database"}, "values": {"band_gap_eV": 1.96, "gap_type": "indirect", "valence_top_at": "near k = (0, 0.48, 0)", "conduction_bottom_at": "zone-boundary point k = (1, 0, 0)", "least_direct_gap_eV": 2.46, "least_direct_gap_at": "zone-boundary point k = (1, 0, 0)", "band_gap_with_spin_orbit_eV": 1.97, "least_direct_gap_with_spin_orbit_eV": 2.45}, "ground_state": {"method": "r²SCAN", "program": "dft", "energy_above_hull_meV_per_atom": 0, "band_gap_eV": 0.54, "band_gap_with_spin_orbit_eV": 0.55, "magnetic_order": "none"}, "run_times": {"this_property": ["HSE06 single point with band energies (12 atoms, 80 k-points, bands at 5 k-points): 59 s on 32 vCPUs (Intel Xeon).", "HSE06 single point with band energies (12 atoms, 30 k-points, bands at 2 k-points): 23 s on 16 vCPUs (Intel Xeon).", "HSE06+SOC single point with band energies (12 atoms, 30 k-points, bands at 2 k-points): 7.4 min on 32 vCPUs (Intel Xeon).", "Together these used 4.6 vCPU-hours."]}}